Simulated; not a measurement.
{"formula": "BaNb4O11", "space_group": "P6_322", "property": "electronic permittivity and Born charges", "method": {"name": "HSE06 perturbation theory, with the ions held, on the structure from r²SCAN", "program": "dft", "known_error": "In our tests of HSE06 on 19 crystals without moments, the electronic permittivity was typically 2% from the measured one, and at worst 35% too low."}, "notes": ["The indices and the reflectance, at normal incidence, hold well below the gap and above the vibrations, and the polarisability is by Clausius and Mossotti's relation. A single permittivity is a mean over directions, and the single index and the reflectance follow from the mean electronic permittivity. The principal indices are listed lowest first, and the birefringence is their spread.", "Tensors have x along a and y in the plane of a and b, and a Born tensor is that of the atom at its site's listed position, with a row for each direction of the field. An element's sites are numbered in the structure's order.", "The structure's stability wasn't tested in HSE06.", "The remaining notes are on the crystal's structure and ground state.", "In a wide-gap oxide of Ti, V, Nb, Ta, Mo or W, the gap in r²SCAN is typically 0 to 15% below the measured edge of absorption, by our tests."], "caution": "The crystal's structure or ground state is in some doubt; see the notes after the results.", "structure": {"cell": {"a": 6.335, "c": 12.458}, "sites": [["Ba", "2c", "1/3", "2/3", 0.25], ["Nb", "2d", "1/3", "2/3", 0.75], ["Nb", "6g", 0.6474, 0, 0], ["O", "4f", "1/3", "2/3", 0.0329], ["O", "6g", 0.2405, 0, 0], ["O", "12i", 0.0716, 0.437, 0.6519]], "relaxed_in": "r²SCAN", "starting_structure": "a calculated one from the Materials Project"}, "values": {"electronic_permittivity": 5.18, "refractive_index": 2.28, "principal_refractive_indices": [2.249, 2.249, 2.332], "birefringence": 0.084, "reflectance_below_the_gap": 0.152, "electronic_polarisability_Å3_per_formula_unit": 30.1, "electronic_permittivity_tensor": [[5.06, 0, 0], [0, 5.06, 0], [0, 0, 5.44]], "born_charges_e": [{"site": "Ba", "mean": 2.71, "tensor": [[2.53, 0, 0], [0, 2.53, 0], [0, 0, 3.08]]}, {"site": "Nb1", "mean": 8.44, "tensor": [[6.87, 0, 0], [0, 6.87, 0], [0, 0, 11.57]]}, {"site": "Nb2", "mean": 7.64, "tensor": [[7.47, 0, 0], [0, 8.06, 1.94], [0, 0.85, 7.41]]}, {"site": "O1", "mean": -2.89, "tensor": [[-3.52, -0.16, 0], [0.16, -3.52, 0], [0, 0, -1.62]]}, {"site": "O2", "mean": -3.12, "tensor": [[-2.15, 0, 0], [0, -6.21, 0.17], [0, -0.1, -0.99]]}, {"site": "O3", "mean": -3.16, "tensor": [[-2.12, -0.94, -0.93], [-0.97, -2.25, -1.95], [-0.9, -1.8, -5.11]]}]}, "ground_state": {"method": "r²SCAN", "program": "dft", "energy_above_hull_meV_per_atom": 22, "magnetic_order": "none"}, "notes_on_the_results": {"notes": ["The remaining notes are on the crystal's structure and ground state.", "In a separate calculation of its elastic constants at 0 K, a strain lowered the structure's energy, so it came out mechanically unstable. These values are for it undistorted."]}, "run_times": {"this_property": ["HSE06 single point (32 atoms, 18 k-points): 44 s on 16 vCPUs (AMD EPYC).", "HSE06 DFPT permittivity and Born charges with their ground state (32 atoms, 18 k-points): 8.0 min on 32 vCPUs (AMD EPYC).", "Together these used 4.5 vCPU-hours."]}}